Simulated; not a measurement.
{"formula": "C6H6O7", "space_group": "P2_12_12_1", "property": "band gap", "method": {"name": "HSE06, without phonons or spin–orbit coupling, but for the values that name the coupling", "program": "dft", "known_error": "In our tests on crystals of molecules or rare-gas atoms, HSE06's gap was 2 to 4.6 eV narrower than our G₀W₀'s and 3.8 narrower than one measured band gap, though 0.3 above one edge of absorption."}, "notes": ["HSE06's band edges were sought on its k-mesh, at points where the ground state's bands lie at or near their edges, and where its own levels pointed to a narrower gap. So a place that symmetry doesn't fix is usually taken from those bands, and is only rough.", "Coordinates of k are in the reciprocal axes of the conventional cell."], "structure": {"cell": {"a": 6.191, "b": 8.369, "c": 13.269}, "sites": [["C", "4a", 0.0412, 0.0059, 0.1917], ["C", "4a", 0.1094, 0.4756, 0.5292], ["C", "4a", 0.1394, 0.8536, 0.1525], ["C", "4a", 0.1731, 0.3839, 0.4347], ["C", "4a", 0.1822, 0.356, 0.8634], ["C", "4a", 0.1948, 0.4907, 0.3389], ["H", "4a", 0.0653, 0.0177, 0.2728], ["H", "4a", 0.0493, 0.624, 0.7849], ["H", "4a", 0.1219, 0.106, 0.155], ["H", "4a", 0.1819, 0.6864, 0.9476], ["H", "4a", 0.2319, 0.5806, 0.6428], ["H", "4a", 0.22, 0.1453, 0.9125], ["O", "4a", 0.0006, 0.7791, 0.09], ["O", "4a", 0.0127, 0.8497, 0.6413], ["O", "4a", 0.0798, 0.986, 0.9453], ["O", "4a", 0.1896, 0.7609, 0.3933], ["O", "4a", 0.1863, 0.2057, 0.6698], ["O", "4a", 0.1986, 0.5994, 0.7643], ["O", "4a", 0.2251, 0.4613, 0.0748]], "relaxed_in": "r²SCAN+rVV10", "starting_structure": "a measured one from the Crystallography Open Database"}, "values": {"band_gap_eV": 6.26, "gap_type": "indirect, but nearly direct", "valence_top_at": "near k = (0.42, 0, 0)", "conduction_bottom_at": "Γ", "least_direct_gap_eV": 6.28, "least_direct_gap_at": "near k = (0.32, 0, 0)", "band_gap_with_spin_orbit_eV": 6.26}, "ground_state": {"method": "r²SCAN+rVV10", "program": "dft", "energy_above_hull_meV_per_atom": 155, "band_gap_eV": 4.9, "magnetic_order": "none"}, "notes_on_the_results": {"notes": ["Spin–orbit coupling doesn't change the gap in r²SCAN on this structure, and so is taken not to change HSE06's.", "The remaining notes are on the crystal's structure and ground state.", "Its volume ends 6% smaller than in the measured structure from which it began. The calculation leaves out thermal and zero-point expansion."]}, "run_times": {"this_property": ["HSE06 single point with band energies (76 atoms, 8 k-points, bands at 6 k-points): 2.2 min on 16 vCPUs (Intel Xeon).", "r²SCAN single point, 2 runs (76 atoms): 20 s (18 k-points) and 34 s (60 k-points) on 16 vCPUs (Intel Xeon).", "r²SCAN single point with band energies, 3 runs (76 atoms, 18 k-points): from 19 s (bands at 16 k-points) to 34 s (bands at 7 k-points) on 16 vCPUs, summing to 78 s.", "r²SCAN+SOC single point with band energies (76 atoms, 18 k-points, with a search for the band edges over many further k-points): 5.8 min on 16 vCPUs (Intel Xeon).", "Together these used 2.7 vCPU-hours.", "Of these, the runs added for a study of the band edges with spin–orbit coupling (methods run: r²SCAN, r²SCAN+SOC) used 2.1 vCPU-hours.", "A calculation may also rest on runs that weren't added for it."]}}